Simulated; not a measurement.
{"formula": "RbCoF3", "space_group": "Pm-3m", "property": "a calculation that gave no result", "of": "the electronic and static permittivities, Born charges and optical vibrations at Γ", "method": {"name": "the dielectric response, starting from the crystal as relaxed in B3LYP", "program": "our DFT code", "in_general": "Perturbation theory gives the electronic permittivity and, except in most magnets, the Born charges. Where it can't take the ground state's functional, another stands in. Harmonic vibrations give the ions' part. Against measurements, r²SCAN's electronic permittivity was typically 5% off (HSE06's 2%), at worst 31% high or 66% low, and the top frequency 3%. Across 120 crystals, r²SCAN's static permittivity was typically 4% off below 20, and 21% above. Our DFT code gives the electrons' response and force constants. A repeat uses VASP. Our own scripts take slopes where runs give only forces or Berry phases, impose symmetry and sum rules, find the modes, and apply Gonze and Lee's formulas."}, "notes": ["Its times may leave out other runs that it had begun."], "structure": {"cell": {"a": 4.177}, "sites": [["Rb", "1a", 0, 0, 0], ["Co", "1b", 0.5, 0.5, 0.5], ["F", "3c", 0, 0.5, 0.5]], "relaxed_in": "B3LYP", "starting_structure": "a calculated one from the Materials Cloud three-dimensional crystals database, as copied in the data set Massive Atomic Diversity"}, "notes_on_the_results": {"notes": ["It stopped with an error."]}, "run_times": {"this_calculation": ["Our DFT code, B3LYP single point, with its SCF unconverged (10 atoms, 3×3×3 k-mesh, spin-polarised): 11 s on 16 vCPUs (Intel Xeon).", "Our DFT code, B3LYP DFPT Γ-point phonons with their ground state, stopped by an error (10 atoms, 3×3×3 k-mesh, spin-polarised): 35 s on 16 vCPUs (Intel Xeon).", "Together these used 12 vCPU-minutes."]}}